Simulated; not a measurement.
{"formula": "Rb4PdP2Se8", "space_group": "P-1", "property": "relaxed structure and formation energy", "method": {"name": "r²SCAN+rVV10", "program": "dft"}, "notes": ["A learned potential took the relaxation's first steps, and DFT finished it. No distortion of lower symmetry was looked for, except any that an order of spins or orbitals brings, so the crystal may be unstable against one.", "The hull is built from a list of measured and predicted phases of these elements, in the same method. Most of those were relaxed by a learned potential and then loosely by DFT, which in a few left the potential's cell as it was.", "In our tests the cohesive energies of 22 transition metals missed by 0.4 eV per atom on average, and a compound carries its elements' errors in proportion.", "A label such as Rb1 counts that element's sites, in the structure's order.", "Our list of phases has no other structure of this formula, so none was compared.", "The gap in r²SCAN+rVV10 is typically 20 to 30% too narrow, by our tests."], "structure": {"cell": {"a": 6.807, "b": 7.224, "c": 9.6, "alpha": 88.86, "beta": 79.33, "gamma": 85.4}, "sites": [["Rb", "2i", 0.2546, 0.7801, 0.5178], ["Rb", "2i", 0.2904, 0.3265, 0.1383], ["Pd", "1a", 0, 0, 0], ["P", "2i", 0.17, 0.2722, 0.737], ["Se", "2i", 0.1422, 0.8142, 0.18], ["Se", "2i", 0.2199, 0.5368, 0.822], ["Se", "2i", 0.2398, 0.2665, 0.5064], ["Se", "2i", 0.3247, 0.0352, 0.8416]], "relaxed_in": "r²SCAN+rVV10", "before_relaxation": {"source": "a calculated one from the Open Quantum Materials Database", "space_group": "P-1", "cell": {"a": 6.976, "b": 7.439, "c": 9.893, "alpha": 87.97, "beta": 82.14, "gamma": 86.53}, "sites": [["Rb", "2i", 0.2536, 0.778, 0.5209], ["Rb", "2i", 0.2788, 0.336, 0.1393], ["Pd", "1a", 0, 0, 0], ["P", "2i", 0.1721, 0.267, 0.7419], ["Se", "2i", 0.1347, 0.8133, 0.1804], ["Se", "2i", 0.2255, 0.5305, 0.8184], ["Se", "2i", 0.2397, 0.2562, 0.5183], ["Se", "2i", 0.3167, 0.0378, 0.856]]}}, "values": {"formation_energy_eV_per_atom": -0.853, "energy_above_hull_meV_per_atom": 0, "cohesive_energy_eV_per_atom": 3.28, "band_gap_eV": 1.53, "gap_is_direct": false, "least_direct_gap_eV": 1.54, "density_g_per_cm3": 4.1, "volume_Å3_per_atom": 30.83, "magnetic_order": "none", "dimensions_of_bonding": 3, "is_polar": false, "nearest_neighbours_Å": {"P–Se": 2.17, "Pd–Se": 2.46, "Rb–Se": 3.36}, "neighbours": {"Rb1": "7 Se at 3.36 to 3.77 Å [1 more Se at 4.32 Å]", "Rb2": "8 Se at 3.46 to 3.91 Å and 1 Pd at 3.62 Å [1 more Se at 4.52 Å]", "Pd": "4 Se (2 at 2.46 and 2 at 2.47 Å) [PdSe₄ square, angles 85 to 95°]", "P": "4 Se at 2.17 to 2.26 Å", "Se1 and Se4": "1 P at 2.25 to 2.26 Å, 1 Pd at 2.46 to 2.47 Å (P–Se–Pd 87 to 88°) and 3 Rb at 3.47 to 3.91 Å", "Se2": "1 P at 2.17 Å and 4 Rb at 3.36 to 3.64 Å", "Se3": "1 P at 2.18 Å and 5 Rb at 3.40 to 3.72 Å"}, "shortest_distances_of_other_pairs_Å": {"Rb–P": 4.11}, "lowest_mixture_of_other_formulas": [{"formula": "Rb4P2Se6", "space_group": "P2_1/c", "share_of_atoms": 0.8, "formation_energy_eV_per_atom": -0.981, "structure_is_by_analogy": true}, {"formula": "PdSe2", "space_group": "P-3m1", "share_of_atoms": 0.2, "formation_energy_eV_per_atom": -0.323, "structure_is_by_analogy": true}], "energy_above_that_mixture_meV_per_atom": -3}, "notes_on_the_results": {"notes": ["Through its 4 Se, Pd shares edges with 2 P. Through its 4 Se, P shares an edge with 1 Pd. That count leaves out Rb.", "The formation energy is relative to bcc Rb, fcc Pd (ferromagnetic in r²SCAN+rVV10, unlike the real metal; the moments lower that metal by about 10 meV per Pd atom), black P (measured enthalpies usually start from red P or else from white P, which lies higher) and trigonal Se.", "The PdSe₂ in the mixture lies 9 meV per atom below a measured form, which is in space group Pbca (COD 1539273).", "No moments survive from a start with parallel spins.", "The band gap is indirect, from a point near k = (0.26, 0, 0.08) to the zone-boundary point k = (0.5, 0, 0). At their nearest, the two edges' k-points lie 0.24 Å⁻¹ apart. The least direct gap lies at the zone-boundary point k = (0.5, 0, 0). Here k is in the reciprocal axes of the conventional cell."], "on_the_method": {"known_error": "On compounds with a large volume per atom in our tests, it missed measured formation enthalpies by 0.06 eV per atom and volumes by 1.7% on average. Its competing phases and elements may have used any of our builds. Put on one zero, their energies agreed within 0.13 meV per atom in nine of ten, but about one magnetic run in fifty ended in another state."}}, "run_times": {"relaxation_and_ground_state": ["The learned potential PET-MAD, first guess at the structure, which DFT may not use (15 atoms): 11 s on 4 vCPUs (AMD EPYC).", "r²SCAN+rVV10 single point, 2 runs (15 atoms): 11 s (24 k-points, spin-polarised) and 16 s (90 k-points) on 16 vCPUs (Intel Xeon).", "r²SCAN+rVV10 relaxation (15 atoms, 24 k-points, 9 steps): 22 s on 16 vCPUs (Intel Xeon).", "r²SCAN+rVV10 single point with band energies, 3 runs (15 atoms, 24 k-points): from 6 s (bands at 15 k-points) to 29 s (bands at 108 k-points) on 16 vCPUs, summing to 52 s.", "Together these used 28 vCPU-minutes."]}}